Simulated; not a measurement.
{"formula": "Hf5ZnSb3", "space_group": "P6_3/mcm", "property": "electron–phonon coupling and superconductivity", "method": {"name": "Harmonic phonons and their coupling to the electrons by linear response in PBEsol, with spin–orbit coupling, and then the isotropic Eliashberg equations, with an assumed μ* of 0.13, the conventional value (arXiv:cond-mat/9604124), which we take at the phonons' root mean square energy", "program": "dft", "known_error": "In our tests on 11 heavy superconductors it gave 0.4 to 3.4 times the measured transition temperatures, and typically 0.8 times."}, "notes": ["The mesh of phonons stands for a supercell 11 Å wide. The electrons' smearing of 0.4 eV, with which the phonons were calculated, can hide a weak charge-density wave. For the sums over the Fermi surface, the phonons and their coupling were interpolated onto a much denser mesh.", "A transition temperature of zero means that none was found down to 0.1 K.", "It's in PBEsol since we don't run r²SCAN's linear response with spin–orbit coupling."], "caution": "Some of these results are doubtful; see the notes after them.", "structure": {"cell": {"a": 8.557, "c": 5.748}, "sites": [["Hf", "4d", "1/3", "2/3", 0], ["Hf", "6g", 0.2679, 0, 0.25], ["Zn", "2b", 0, 0, 0], ["Sb", "6g", 0.6137, 0, 0.25]], "relaxed_in": "r²SCAN", "starting_structure": "a calculated one from the Materials Project"}, "values": {"electron_phonon_coupling_lambda": 0.26, "lambda_by_the_element_that_moves": {"Hf": 0.17, "Zn": 0.02, "Sb": 0.07}, "three_lowest_branches_share_of_lambda_percent": 10, "most_strongly_coupled_share_of_the_zone_that_gives_half_of_lambda_percent": 41, "superconducting_temperature_K": 0.0, "superconducting_temperature_at_other_mu_star_K": {"0.10": 0, "0.16": 0}, "superconducting_temperature_anisotropic_K": 0.0, "sommerfeld_coefficient_with_phonon_enhancement_mJ_per_K2_per_mol_of_formula_units": 11, "states_of_both_spins_at_fermi_level_per_eV_per_atom": 0.42, "plasma_energy_eV": 2.2, "root_mean_square_fermi_speed_1e6_m_per_s": 0.3, "coupling_weighted_logarithmic_mean_phonon_energy_meV": 12, "coupling_weighted_root_mean_square_phonon_energy_meV": 14, "lambda_times_mean_square_phonon_energy_meV2": 55, "phonon_energy_below_which_half_of_lambda_lies_meV": 12, "highest_phonon_energy_meV": 27}, "ground_state": {"method": "r²SCAN", "program": "dft", "energy_above_hull_meV_per_atom": 0, "magnetic_order": "none"}, "notes_on_the_results": {"notes": ["The values aren't for the structure given, but for the one to which it relaxes again in PBEsol without spin–orbit coupling, where its volume is 2.2% smaller.", "With an eighth of the points on the mesh for the Fermi surface, λ comes out within 1%. The full mesh's density of states is within 3% of the converged one. The phonons' own mesh wasn't refined."]}, "run_times": {"this_property": ["PBEsol single point, 2 runs (18 atoms): 8 s (36 k-points) and 22 s (324 k-points) on 4 vCPUs (AMD EPYC 9R45).", "PBEsol relaxation (18 atoms, 175 k-points, 5 steps): 36 s on 4 vCPUs (Intel Xeon Platinum 8375C).", "PBEsol+SOC DFPT electron–phonon coupling with its ground state, Boltzmann resistivity and Eliashberg equations (18 atoms, 6×6×6 k-mesh, 2×2×2 q-mesh, 14×14×14 fine k- and q-mesh): 3.4 h on 60 vCPUs (Intel Xeon).", "Together these used 206 vCPU-hours."]}}